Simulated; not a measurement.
{"formula": "AgBi2SnS5", "space_group": "Cmc2_1", "property": "electric field gradients and quadrupole couplings", "method": {"name": "r²SCAN+rVV10", "program": "dft", "known_error": "In our tests on 74 crystals, 83 quadrupole couplings of various elements lay typically 10% from the measured ones, and within 25% four times in five, though small ones can be far off."}, "notes": ["The gradients are for atoms at rest. Vzz is the tensor's principal value of largest size. A coupling is the size of eQVzz/h, for the isotope's tabulated quadrupole moment Q (Stone, IAEA, INDC(NDS)-0833, 2021, and for Bi arXiv:2503.19488). A site's number counts its element's sites in the structure's order. The gradients are calculated with harder PAW data than usual, which can change the gradients at elements other than Bi by about a tenth.", "Spin–orbit coupling is left out, which can move the gradients at and beside Bi and Sn. In our tests it moved some heavy elements' by next to nothing, and Bi's in Bi₂Se₃ by over half.", "The remaining notes are on the crystal's structure and ground state.", "r²SCAN+rVV10 puts Cu's and Ag's filled d levels too high, so such a compound's gap is typically 0.6 to 1.1 eV too narrow, and can close."], "caution": "Some of these results are doubtful; see the notes after them.", "values": {"sites": {"Ag": {"Vzz_1e21_V_per_m2": -10.6, "asymmetry": 0.43}, "Bi1": {"Vzz_1e21_V_per_m2": -18.3, "asymmetry": 0.09, "Vzz_axis": "at 41° to its shortest bond (to S)", "isotope": "209Bi", "quadrupole_coupling_size_MHz": 187, "highest_NQR_line_MHz": 31.1}, "Bi2": {"Vzz_1e21_V_per_m2": -21.9, "asymmetry": 0.19, "Vzz_axis": "at 22° to its shortest bond (to S)", "isotope": "209Bi", "quadrupole_coupling_size_MHz": 223, "highest_NQR_line_MHz": 37.1}, "Sn": {"Vzz_1e21_V_per_m2": -1.09, "asymmetry": 0.3}, "S1": {"Vzz_1e21_V_per_m2": -3.03, "asymmetry": 0.97, "isotope": "33S", "quadrupole_coupling_size_MHz": 5.09, "highest_NQR_line_MHz": 2.92}, "S2": {"Vzz_1e21_V_per_m2": 3.9, "asymmetry": 0.05, "isotope": "33S", "quadrupole_coupling_size_MHz": 6.55, "highest_NQR_line_MHz": 3.27}, "S3": {"Vzz_1e21_V_per_m2": -6.46, "asymmetry": 0.22, "isotope": "33S", "quadrupole_coupling_size_MHz": 10.8, "highest_NQR_line_MHz": 5.46}, "S4": {"Vzz_1e21_V_per_m2": -7.9, "asymmetry": 0.01, "isotope": "33S", "quadrupole_coupling_size_MHz": 13.3, "highest_NQR_line_MHz": 6.63}, "S5": {"Vzz_1e21_V_per_m2": -11.3, "asymmetry": 0.36, "isotope": "33S", "quadrupole_coupling_size_MHz": 19.0, "highest_NQR_line_MHz": 9.72}}}, "structure": {"cell": {"a": 3.863, "b": 16.663, "c": 13.317}, "sites": [["Ag", "4a", 0, 0.0553, 0], ["Bi", "4a", 0, 0.3672, 0.1877], ["Bi", "4a", 0, 0.4206, 0.7909], ["Sn", "4a", 0, 0.268, 0.4353], ["S", "4a", 0, 0.0021, 0.6684], ["S", "4a", 0, 0.1149, 0.4323], ["S", "4a", 0, 0.2154, 0.0606], ["S", "4a", 0, 0.2304, 0.7722], ["S", "4a", 0, 0.4343, 0.3748]], "relaxed_in": "r²SCAN+rVV10", "starting_structure": "a calculated one from the Alexandria database"}, "ground_state": {"method": "r²SCAN+rVV10", "program": "dft", "energy_above_hull_meV_per_atom": 96, "magnetic_order": "none"}, "notes_on_the_results": {"notes": ["By Löwdin's projections, Bi1's p orbital along the axis of Vzz holds 0.77 electrons, and the two across it 0.72 each on average; Bi2's p orbital along the axis of Vzz holds 0.78 electrons, and the two across it 0.71 each on average. These counts move charge from anions to cations, so they compare only between sites with like neighbours, and to about 0.03 electron. In our tests an imbalance of under 0.2 electron followed the gradient poorly.", "At Ag, Sn, S1, S2, S3, S4 and S5, a coarser mesh of k-points may change the gradient by up to a quarter, or by 0.04 × 10²¹ V/m² where it is small.", "Where the asymmetry is near 1, Vzz's sign and axis say little."]}, "run_times": {"this_property": ["r²SCAN+rVV10 single point with electric field gradients, 2 runs (18 atoms, 800 eV cutoff): 70 s (240 k-points) and 2.9 min (480 k-points) on 16 vCPUs (AMD EPYC).", "r²SCAN+rVV10 single point (18 atoms, 240 k-points): 45 s on 16 vCPUs (AMD EPYC).", "Together these used 76 vCPU-minutes."]}}